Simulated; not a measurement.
{"formula": "ScAgAu2", "space_group": "Pmmn", "property": "plasma frequency and Fermi velocity", "method": {"name": "r²SCAN", "program": "The DFT code and BoltzTraP2 26.3.1", "known_error": "In our tests on 28 metals, its plasma frequencies missed the measured ones by 13% in the median and were mostly too high, most of all in the magnets Fe and FeSn, at 1.7 and 2.6 times the measured."}, "notes": ["BoltzTraP2 interpolated the bands from 624 irreducible k-points. The sums over the Fermi surface are at 300 K, without spin–orbit coupling. The plasma frequency is Drude's, unscreened. All electrons are taken to have one mean free path λ, which isn't calculated. Correlations that make electrons heavier are left out."], "values": {"plasma_frequency_eV": 5.25, "rms_fermi_velocity_1e5_m_per_s": 6.6, "resistivity_times_mean_free_path_1e-16_ohm_m2": 12.5, "lowest_plasma_frequency_eV": 4.47, "highest_plasma_frequency_eV": 5.63, "resistivity_times_mean_free_path_along_best_axis_1e-16_ohm_m2": 11.0, "resistivity_times_mean_free_path_along_worst_axis_1e-16_ohm_m2": 17.2}, "structure": {"origin_choice": 2, "cell": {"a": 4.802, "b": 6.103, "c": 4.92}, "sites": [["Sc", "2a", 0.25, 0.25, 0.177], ["Ag", "2b", 0.25, 0.75, 0.1832], ["Au", "4e", 0.25, 0.5021, 0.6827]], "relaxed_in": "r²SCAN", "starting_structure": "a calculated one from the Open Quantum Materials Database"}, "ground_state": {"method": "r²SCAN", "program": "dft", "energy_above_hull_meV_per_atom": 77, "magnetic_order": "none"}, "notes_on_the_results": {"notes": ["The plasma frequency is 5.63 eV along b, 5.58 along a and 4.47 along c, with a root mean square of 5.25. On their own k-mesh, these sums have 0.44 states per eV and atom at the Fermi level.", "The resistivity times λ is 11.0 × 10⁻¹⁶ Ω m² along a, 11.2 along b and 17.2 along c, with a harmonic mean of 12.5."]}, "run_times": {"this_property": ["r²SCAN single point with band energies (8 atoms, 300 k-points, bands at 96 k-points): 10 s on 4 vCPUs (AMD EPYC).", "r²SCAN single point with band energies, 4 runs (8 atoms, 300 k-points): from 12 s to 18 s (both of those: bands at 320 k-points) on 16 vCPUs, summing to 58 s.", "BoltzTraP2, band interpolation and Boltzmann transport, 3 runs (8 atoms): from 10 s (5 bands, 96 irreducible k-points) to 11 s (6 bands, 624 irreducible k-points) on 4 vCPUs (AMD EPYC), summing to 32 s.", "Together these used 18 vCPU-minutes."]}}